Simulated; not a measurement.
{"formula": "BiInO2", "space_group": "P6_3/mmc", "property": "relaxed structure and formation energy", "method": {"name": "r²SCAN", "program": "dft", "known_error": "On oxides and halides in our tests, it missed measured formation enthalpies by 0.07 eV per atom and volumes by 1% on average. Its competing phases and elements may have used any of our builds. Put on one zero, their energies agreed within 0.13 meV per atom in nine of ten, but about one magnetic run in fifty ended in another state."}, "notes": ["A learned potential took the relaxation's first steps, and DFT finished it. No distortion of lower symmetry was looked for, except any that an order of spins or orbitals brings, so the crystal may be unstable against one.", "The values with spin–orbit coupling rest on a further run, with no atom moved. All the others leave it out. In our tests on four compounds of Pb, formation energies lay 0.12 eV per atom below measured enthalpies on average without the coupling, and 0.03 below with it.", "The hull is built from a list of measured and predicted phases of these elements, in the same method. Most of those were relaxed by a learned potential and then loosely by DFT, which in a few left the potential's cell as it was.", "Without spin–orbit coupling, which lowers free atoms of Tl, Pb, Bi and Po, the cohesive energy is too high.", "The states at the Fermi level are averaged over about 0.1 eV.", "The formation energy is relative to rhombohedral Bi, tetragonal In and O₂ molecules.", "Our list of phases has no other structure of this formula, so none was compared."], "values": {"formation_energy_eV_per_atom": -1.358, "energy_above_hull_meV_per_atom": 67, "cohesive_energy_eV_per_atom": 3.95, "band_gap_eV": 0.0, "states_at_fermi_level_per_eV_per_atom": 0.13, "unenhanced_sommerfeld_coefficient_mJ_per_K2_per_mol_of_atoms": 0.31, "density_g_per_cm3": 8.81, "volume_Å3_per_atom": 16.76, "magnetic_order": "none", "formation_energy_with_spin_orbit_eV_per_atom": -1.32, "band_gap_with_spin_orbit_eV": 0.0, "states_at_fermi_level_with_spin_orbit_per_eV_per_atom": 0.16, "dimensions_of_bonding": 3, "is_polar": false, "nearest_neighbours_Å": {"In–O": 2.21, "Bi–O": 2.38}, "neighbours": {"Bi": "2 O at 2.38 Å (180° apart) and 6 Bi at 3.35 Å", "In": "6 O at 2.21 Å [InO₆ octahedron, angles 82 to 98°]", "O": "3 In at 2.21 Å and 1 Bi at 2.38 Å"}, "shortest_distances_of_other_pairs_Å": {"In–In": 3.35, "Bi–In": 3.96}, "lowest_mixture_of_other_formulas": [{"formula": "In2O3", "space_group": "Ia-3", "share_of_atoms": 0.625, "formation_energy_eV_per_atom": -1.851, "structure_is_from": "the Materials Project"}, {"formula": "Bi2O3", "space_group": "P2_1/c", "share_of_atoms": 0.208, "formation_energy_eV_per_atom": -1.284, "structure_is_from": "the Materials Project"}, {"formula": "Bi", "share_of_atoms": 0.167}], "energy_above_that_mixture_meV_per_atom": 67}, "structure": {"cell": {"a": 3.347, "c": 13.818}, "sites": [["Bi", "2c", "1/3", "2/3", 0.25], ["In", "2a", 0, 0, 0], ["O", "4f", "1/3", "2/3", 0.0779]], "relaxed_in": "r²SCAN", "before_relaxation": {"source": "a calculated one from the Alexandria database", "space_group": "P6_3/mmc", "cell": {"a": 3.387, "c": 13.966}, "sites": [["Bi", "2c", "1/3", "2/3", 0.25], ["In", "2a", 0, 0, 0], ["O", "4f", "1/3", "2/3", 0.0783]]}}, "notes_on_the_results": {"notes": ["Through its 6 O, In shares edges with 6 In. That count leaves out Bi.", "No moments survive from a start with parallel spins. The first, coarse run had moments, which died in the relaxation."]}, "run_times": {"relaxation_and_ground_state": ["The learned potential PET-MAD, first guess at the structure, which DFT may not use (8 atoms): 14 s on 4 vCPUs (AMD EPYC).", "r²SCAN single point, 4 runs (8 atoms): from 4 s (243 k-points, light settings) to 11 s (98 k-points, spin-polarised) on 4 vCPUs (AMD EPYC), summing to 28 s.", "r²SCAN relaxation, 2 runs (8 atoms, 363 k-points, spin-polarised, 5 steps): 6 to 9 s each on 16 vCPUs (AMD EPYC).", "r²SCAN single point with band energies (8 atoms, 432 k-points, bands at 150 k-points): 13 s on 4 vCPUs (AMD EPYC).", "r²SCAN single point with density of states (8 atoms, 243 k-points, 1,944-point k-mesh for the density of states): 8 s on 4 vCPUs (AMD EPYC).", "r²SCAN+SOC single point with density of states (8 atoms, 243 k-points, 1,944-point k-mesh for the density of states): 12 s on 16 vCPUs (AMD EPYC).", "Together these used 11 vCPU-minutes."]}}